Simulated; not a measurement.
{"formula": "Hg2Cd3SeS4", "space_group": "I-4m2", "property": "point defect", "of": {"defect": "Se vacancy"}, "method": {"name": "DD-RSH-CAM supercell at one k-point, with the atoms held where r²SCAN+rVV10 left them after a search in PBEsol, and corrected for its size", "program": "VASP 6.6.1, with our DFT code for the band gap and the permittivities, and pydefect 0.10.1 for the correction", "known_error": "Seven anion vacancies' levels were 0.2 eV from measured ones on average."}, "notes": ["Those differ slightly, which adds to the error of any difference between the runs, and can by itself fail a check."], "caution": "Some of these results are doubtful; see the notes after them.", "values": {"host_band_gap_eV": 1.37, "stable_charges": [2, 0], "further_charges_may_be_stable": true, "transition_levels": [{"charges": "+2/0", "above_valence_band_eV": 1.03, "below_conduction_band_eV": 0.33}]}, "structure": {"cell": {"a": 4.186, "c": 29.56}, "sites": [["Hg", "4e", 0, 0, 0.1953], ["Cd", "2a", 0, 0, 0], ["Cd", "4e", 0, 0, 0.4029], ["Se", "2c", 0, 0.5, 0.25], ["S", "4f", 0, 0.5, 0.0486], ["S", "4f", 0, 0.5, 0.6455]], "relaxed_in": "r²SCAN+rVV10", "starting_structure": "a calculated one, made by putting other elements into a structure from the Materials Project or the Crystallography Open Database and relaxing it with the learned potential PET-OMat"}, "ground_state": {"method": "r²SCAN+rVV10", "program": "our DFT code", "energy_above_hull_meV_per_atom": 20, "magnetic_order": "none"}, "notes_on_the_results": {"notes": ["Charges from +2 to 0 were calculated, in a supercell of 90 atoms whose images lie 12.6 Å apart. There, at one mean-value k-point, away from Γ, VASP relaxed seven defect structures with PBEsol, and then, with r²SCAN+rVV10, the best at each charge that the defect held. A relaxation stops, often at its first step in the second functional, once it is predicted to gain under 4 meV more in the first or 8 meV in the second, and that gain is counted. One that runs out of steps may have up to 50 meV left. The size correction (after Kumagai and Oba) uses a static permittivity taken as 11.5 to 13.9 by axis. In our DFT code's perturbation theory with r²SCAN a polar vibration is too near zero in frequency to fix the permittivity, and that vibration is taken as real and very soft. That functional gives this crystal a direct gap of only 0.53 eV, so the permittivity is a rough one, from a coarse k-mesh that avoids the points of high symmetry.", "VASP then ran DD-RSH-CAM on two of the defect's structures and on the perfect cell, with the atoms held. Those are the states that were stable in r²SCAN or might become so, and the hybrid hasn't tested any other charge. The valence-band top is the perfect cell's highest level, moved by r²SCAN's step from its k-point to the true top, and the gap of 1.4 eV is DD-RSH-CAM's by our DFT code. These values leave out spin–orbit coupling, which narrows the ground state's gap by 0.04 eV. DD-RSH-CAM's share of exact exchange falls from 100% at short range to 13% at long range, which is the inverse of the crystal's electronic permittivity, and is half way between at 0.4 Å.", "As the Fermi level rises through the gap, the defect's charge goes from +2 to 0. (+2/0) lies 1.03 eV above the valence-band top and 0.33 eV below the conduction-band bottom. It takes more than one electron at once (negative U), and there the charge +1 lies 0.30 eV higher by a hydrogen-like estimate. No negative state was found to be stable in the gap.", "Counting from the valence-band top, the study from r²SCAN+rVV10's energies, in HSE06's gap of 1.0 eV, has (+2/0) at 0.56 eV. That puts (+2/0) 0.48 eV below HSE06's conduction-band bottom.", "At a charge of +2, its 4 nearest Hg (at first 2.64 Å away) move about 0.55 Å outwards. At a charge of 0, its 4 nearest Hg (at first 2.64 Å away) move by up to 0.3 Å outwards and 0.9 Å inwards.", "No run was made at a negative charge, since the search stops where PBEsol shows no level of the defect's own for more electrons, so such a state isn't ruled out.", "The remaining notes are on the crystal's structure and ground state.", "In r²SCAN+rVV10, a gap as narrow as this crystal's is often half the real one, or less."]}, "run_times": {"this_property": ["Our DFT code, r²SCAN DFPT permittivity and Born charges with their ground state (10 atoms, 243 k-points, further k-points of its own for the field's response): 78 s on 16 vCPUs (AMD EPYC).", "Our DFT code, RPA@r²SCAN dielectric matrix at one q-point with its ground state (10 atoms, 9 k-points, 1,080 empty bands, 150 eV screening cutoff): 61 s on 16 vCPUs (AMD EPYC).", "Our DFT code, DD-RSH-CAM single point (10 atoms, 81 k-points): 89 s on 16 vCPUs (AMD EPYC).", "Our DFT code, DD-RSH-CAM's screened stand-in single point with band energies (10 atoms, 81 k-points, bands at 1 k-point): 2.6 min on 16 vCPUs (AMD EPYC).", "Our DFT code, r²SCAN single point, 2 runs (10 atoms): 9 s (49 k-points) and 26 s (243 k-points) on 4 vCPUs (AMD EPYC).", "Our DFT code, r²SCAN single point with band energies, 3 runs (10 atoms): from 12 s (81 k-points, bands at 4 k-points) to 31 s (128 k-points, bands at 74 k-points) on 4 vCPUs (AMD EPYC), summing to 60 s.", "Our DFT code, HSE06 single point with band energies (10 atoms, 81 k-points, bands at 1 k-point): 2.1 min on 16 vCPUs (AMD EPYC).", "Our DFT code, r²SCAN DFPT permittivity and Born charges with their ground state (10 atoms, 49 k-points): 16 min on 4 vCPUs (Intel Xeon Platinum 8375C).", "Our DFT code, r²SCAN DFPT Γ-point phonons with their ground state (10 atoms, 49 k-points): 49 min on 4 vCPUs (AMD EPYC).", "pydefect, finite-size charge corrections, 6 runs: 2 s each on 4 vCPUs, summing to 12 s.", "Its runs, timed or not, include those on the perfect crystal, and the semilocal search for the defect's structures."]}}